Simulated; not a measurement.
{"property": "segregation of a dopant, solute or vacancy to a planar fault", "host": "Rh", "host_structure": "fcc", "fault": "coherent twin boundary on (1 1 1)", "guest": "Ag on a site of Rh", "series": ["Guests on sites of Rh at the coherent twin boundary on (1 1 1) in fcc Rh"], "definition": "A segregation energy is that of the cell with the guest at a site, less that with it at the reference, 8.8 Å from the fault's middle. A negative one means that the fault binds the guest.", "method": "r²SCAN, with plane waves and PAW, in a fixed periodic cell of 192 sites, in which the faults lie 18 Å apart and the guest 9.3 Å from its images. The learned potential PET-MAD, which knows no charge, relaxed 15 starts, with the guest or its neighbours pushed off each site. r²SCAN relaxed every atom, from each ideal site, keeping each start's symmetry. The plane waves faded out smoothly about a cutoff of 450 eV, with Gaussian smearing of 0.2 eV, and energies are taken to zero width. It was relaxed on 4×4×1 k-points, and its energy is on 7×7×2. The DFT code's search for lower electronic states ran on each final structure, on the coarser mesh, and included magnetic ones. PBEsol and RPBE repeated the main sites as single points on r²SCAN's structures, at 360 and 360 eV. The structures were scaled by 0.995 for PBEsol and 1.014 for RPBE, which brings the pure host to that functional's own volume. There is no spin–orbit coupling, and no vibration or temperature. Neighbours are listed out to 3.28 Å, or to 1.22 times the nearest one's distance if that is more.", "known_errors": "No segregation energy has been checked directly. The changes that they imply in an intrinsic fault's energy missed their check against four measured alloys of Cu and Ag, with 5 to 10% of solute: all fell, as measured, but the median error was 75% (8 mJ/m²), and the three of Cu fell too far. Wider or longer cells, or denser k-meshes, moved the energies of ten substitutional solutes in nonmagnetic elemental metals by 0.005 eV (5%) on average, and at most by 0.02. Larger cells weren't tried in compounds. A search with three times the starts and no symmetry changed one of 13 cases drawn at random, none of them an interstitial, by over 0.01 eV. That was Ni in TiN, by 0.06, which can leave its site in several directions. A metal's expansion is an estimate, corrected by the finer mesh's stress and a guessed stiffness, and can differ by 0.05 Å from its relaxed structure's.", "segregation_energy_on_the_site_nearest_the_fault's_middle_eV": {"r2SCAN": -0.064, "PBEsol": -0.059, "RPBE": -0.056}, "agreement": "The methods agree on the sign. They span 0.008, or 13% of their mean size.", "sites": [{"height_ang": 0.0, "segregation_energy_eV": {"r2SCAN": -0.064, "PBEsol": -0.059, "RPBE": -0.056}, "r2SCAN": {"without_the_guest": {"stacking": "hexagonal", "neighbours_ang": "6 Rh at 2.688, 6 Rh at 2.693", "bader_charge_e": -0.01}, "neighbours_ang": "6 Rh at 2.725, 6 Rh at 2.736", "move_off_the_site_ang": 0.0, "bader_charge_e": 0.06, "segregation_on_the_coarser_mesh_eV": -0.062}}, {"height_ang": -2.2, "segregation_energy_eV": {"r2SCAN": -0.017, "PBEsol": -0.009, "RPBE": -0.011}, "r2SCAN": {"without_the_guest": {"stacking": "cubic", "neighbours_ang": "3 Rh at 2.682, 6 Rh at 2.688, 3 Rh at 2.693", "bader_charge_e": 0.01}, "neighbours_ang": "6 Rh at 2.722, 3 Rh at 2.728, 3 Rh at 2.739", "move_off_the_site_ang": 0.01, "bader_charge_e": 0.07, "segregation_on_the_coarser_mesh_eV": -0.021}}, {"height_ang": -4.39, "segregation_energy_eV": {"r2SCAN": 0.043}, "r2SCAN": {"without_the_guest": {"stacking": "cubic", "neighbours_ang": "3 Rh at 2.682, 9 Rh at 2.688", "bader_charge_e": 0.0}, "neighbours_ang": "6 Rh at 2.723, 6 Rh at 2.733", "move_off_the_site_ang": 0.01, "bader_charge_e": 0.06, "segregation_on_the_coarser_mesh_eV": 0.042}}, {"height_ang": -6.58, "segregation_energy_eV": {"r2SCAN": 0.006}, "r2SCAN": {"without_the_guest": {"stacking": "cubic", "neighbours_ang": "12 Rh at 2.688", "bader_charge_e": 0.0}, "neighbours_ang": "6 Rh at 2.724, 6 Rh at 2.736", "move_off_the_site_ang": 0.0, "bader_charge_e": 0.06, "segregation_on_the_coarser_mesh_eV": 0.001}}, {"height_ang": -8.78, "role": "the reference", "stands_at_eV": 0.0, "r2SCAN": {"without_the_guest": {"stacking": "cubic", "neighbours_ang": "12 Rh at 2.688", "bader_charge_e": 0.0}, "neighbours_ang": "6 Rh at 2.724, 6 Rh at 2.735", "move_off_the_site_ang": 0.0, "bader_charge_e": 0.06}}], "change_in_the_fault's_energy_for_each_percent_of_those_sites_mJ_per_m2": {"about": "It's an estimate for dilute guests spread at random, with no segregation. One part sums the energies on the 5 atomic planes of Rh nearest the fault, and is uncertain by about 0.8, from the reference alone. The other is from the fault's own stress, as each per cent changes the lattice by +0.075%, taken as alike along all axes.", "r2SCAN": -0.9, "its_parts": {"from_the_sites": -0.3, "from_the_lattice": -0.5}}, "relaxation_volume_at_the_reference_from_the_cell's_pressure_r2SCAN_ang3": 3.1, "clean_fault_r2SCAN": {"energy_mJ_per_m2": 118, "expansion_along_the_normal_ang": 0.0, "volume_for_each_site_ang3": 13.73}, "perfect_crystal_r2SCAN": {"space_group": "Fm-3m (225)", "unstrained_cell_to_which_the_indices_refer": {"a_ang": 3.801, "b_ang": 3.801, "c_ang": 3.801, "alpha": 90.0, "beta": 90.0, "gamma": 90.0}, "bulk_modulus_at_fixed_shape_and_sites_GPa": 281}, "structures_r2SCAN": {"about": "The atoms are those nearest the guest, in Å from it, with z along the fault's normal.", "cell_ang": [[8.063, -4.655, 0.0], [0.0, 9.311, 0.0], [0.0, 0.0, 35.118]], "at_a_height_of_0.0_ang": ["Ag 0.000 0.000 0.000", "Rh 1.360 2.362 0.000", "Rh 2.725 -0.003 0.000", "Rh -1.365 -2.359 0.000", "Rh 1.365 -2.359 0.000", "Rh -2.725 -0.003 0.000", "Rh -1.360 2.362 0.000", "Rh -1.364 0.788 -2.237", "Rh -1.364 0.788 2.237", "Rh 0.000 -1.575 -2.237", "Rh 0.000 -1.575 2.237", "Rh 1.364 0.788 -2.237", "Rh 1.364 0.788 2.237", "Rh -2.678 -1.546 -2.200", "Rh -2.678 -1.546 2.200", "Rh 2.678 -1.546 -2.200", "Rh 2.678 -1.546 2.200", "Rh 0.000 3.093 -2.200", "Rh 0.000 3.093 2.200", "Rh -4.032 -2.328 0.000", "Rh 0.000 4.655 0.000", "Rh 4.032 -2.328 0.000", "Rh -1.345 -0.776 -4.397", "Rh -1.345 -0.776 4.397", "Rh 0.000 1.553 -4.397", "Rh 0.000 1.553 4.397", "Rh 1.345 -0.776 -4.397", "Rh 1.345 -0.776 4.397", "Rh -2.691 3.104 -2.207", "Rh -2.691 3.104 2.207"], "at_the_reference": ["Ag 0.000 0.000 0.000", "Rh 1.362 2.359 0.000", "Rh 2.724 0.000 0.000", "Rh -1.362 -2.359 0.000", "Rh 1.362 -2.359 0.000", "Rh -2.724 0.000 0.000", "Rh -1.362 2.359 0.000", "Rh 1.365 0.788 -2.235", "Rh -1.365 -0.788 2.235", "Rh 1.365 -0.788 2.235", "Rh 0.000 -1.576 -2.235", "Rh 0.000 1.576 2.235", "Rh -1.365 0.788 -2.235", "Rh 2.679 1.547 2.193", "Rh -2.679 -1.547 -2.193", "Rh 0.000 -3.093 2.193", "Rh 2.679 -1.547 -2.193", "Rh -2.679 1.547 2.193", "Rh 0.000 3.093 -2.193", "Rh 4.032 2.328 0.000", "Rh 0.000 4.655 0.000", "Rh 4.032 -2.328 0.000", "Rh 2.693 -3.104 2.202", "Rh 1.342 -3.884 -2.202", "Rh -1.342 3.884 2.202", "Rh -2.693 3.104 -2.202", "Rh 1.345 0.776 4.403", "Rh -1.345 -0.776 -4.403", "Rh 0.000 -1.553 4.403", "Rh 1.345 -0.776 -4.403"]}, "run_times": ["r²SCAN relaxation of the perfect crystal, in the DFT code (1 atoms): 13 s on 8 vCPUs (AMD EPYC).", "r²SCAN relaxation of a fault, with single points of it and of the perfect crystal, in the DFT code (16 atoms): 461 s on 16 vCPUs (AMD EPYC).", "a search of a guest's sites and forms on the learned potential PET-MAD (192 atoms): 56 s on 16 vCPUs (AMD EPYC).", "r²SCAN runs of the wide cell without a guest, in the DFT code, 2 runs (192 atoms): 331 to 958 s each on 16 vCPUs (AMD EPYC, Intel Xeon).", "r²SCAN relaxation and single point of a guest at one site, in the DFT code, 5 runs (192 atoms): 1,105 to 3,911 s each on 32 vCPUs (AMD EPYC, Intel Xeon).", "PBEsol search for the perfect crystal's volume, in the DFT code (1 atoms): 7 s on 8 vCPUs (AMD EPYC).", "PBEsol single points on r²SCAN's structures, in the DFT code, 3 runs (192 atoms): 802 to 5,223 s each on 16 vCPUs (AMD EPYC, Intel Xeon).", "RPBE search for the perfect crystal's volume, in the DFT code (1 atoms): 8 s on 8 vCPUs (AMD EPYC).", "RPBE single points on r²SCAN's structures, in the DFT code, 3 runs (192 atoms): 755 to 2,085 s each on 16 vCPUs (AMD EPYC)."]}